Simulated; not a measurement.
{"material": "amorphous SiO₂/largely crystalline HfO₂ with an oxide layer of 50% Lu and 50% Mg", "family": "dipole layers between amorphous silica and largely crystalline hafnia", "design": {"dopant": "Mg", "codopant": "Lu", "share": 50}, "added_cations_1e14_per_cm2": {"Lu": 3.63, "Mg": 3.63}, "method": "Learned potentials made this structure. NEP89 quenched the two films, and PET-MAD relaxed them, and then, with every mass set to 25 u, melted the middle of the stack at 5000 K, held it at 3200 K for 4.5 ps, cooled it to 1400 K in 9 ps and then to 100 K, and relaxed it. r²SCAN at 500 eV (PAW, Γ point, dipole correction) then relaxed it for up to 12 steps, towards 0.12 eV/Å. Atoms tagged 0 stayed where the potentials put them, and those tagged 2 moved as one body. The undoped stacks' and crystalline oxides' values were calculated beforehand in the DFT code, with the same PAW files. A threshold shift is the vacuum step of a blank, which is the same stack with a layer of HfO₂, less this stack's.", "check_against_measurements": "This method missed its check: for six elements, differences between mean shifts were 0.32 V off, where 0.25 was allowed and predicting no change gives 0.44. That supports a large change's direction, and not its size. The other quantities are unchecked. No measured shift was compared for Lu.", "limits": "There is no silicon channel, gate metal or fixed charge, and the layer was put at the interface by hand. The potentials have no explicit long-range electrostatics. PET-MAD's energies favour large dipoles more than r²SCAN's do, so it probably exaggerates differences between layers. The slab's free faces can set its gap. The melt's height is fixed by an assumed volume for each oxide, which the added thickness mostly repeats.", "note": "This is one small glass. Its step scatters from glass to glass by 0.6 to 1.2 V, depending on the layer, so only the mean of many is a prediction. A state's shares are as the DFT code divides it among the atoms, and another division would give other shares.", "zero_of_the_shifts": "The blank only adds HfO₂ to HfO₂, which should shift nothing, yet its vacuum step lies 0.26 ± 0.05 V from that of the stack with no layer, for an unknown cause. So the zero of these shifts is unsure by about that much, and those from the blank were mostly more negative than the measured ones.", "threshold_shift_of_all_cells_V": {"mean": -0.289, "standard_error": 0.077, "cells": 128, "mean_from_the_stack_with_no_layer": -0.025}, "r2SCAN": {"vacuum_step_hafnia_less_silica_eV": -0.855, "slab_gap_eV": 4.06, "highest_filled_state_shares": {"Si": 0.03, "O": 0.93, "Hf": 0.0, "Lu": 0.02, "Mg": 0.01}, "lowest_empty_state_shares": {"Si": 0.01, "O": 0.43, "Hf": 0.55, "Lu": 0.01, "Mg": 0.01}, "threshold_shift_V": -0.673, "largest_force_left_eV_per_angstrom": 1.301, "dopants": {"Lu": {"effective_coordination_number": 5.42, "oxygen_bond_angstrom": 2.235, "share_of_its_oxygens_on_Si": 0.54, "share_of_its_oxygens_on_Hf": 0.58}, "Mg": {"effective_coordination_number": 4.14, "oxygen_bond_angstrom": 2.026, "share_of_its_oxygens_on_Si": 0.6, "share_of_its_oxygens_on_Hf": 0.6}}, "Si_O_Si_bridges": 38, "oxygens_on_one_Si": 21, "O_O_bonds": 0}, "structure_from_the_learned_potentials": {"cell_angstrom": [10.5, 10.5, 29.0], "elements": "Si O O O O O O O O O Si O Si O O Si Si Si O O O O Si O O O O O Si O O Si O O O Si Si O O O O O O O O Si O Si O O Si Si Si O Si Si Si Si O O Si O O Si O O O Si O O Si O O O Hf Hf Hf O O Hf Hf O O O O Hf O O O Hf O O Hf O O O Hf O O Hf Hf Hf O Hf O O O O Hf O Hf O O O Hf Hf O O O O Hf O Hf O Hf O O O O Hf O O O O O O O Hf O O O O Hf Hf Lu O O Mg O Lu O Mg Mg Lu Lu Mg O O O O O O", "tags": "101111111000101100001001001001001111110001001000101111111000110011000111211211111111222211121212121221211221222221112122212122121222112111211222111111111111111111", "positions_angstrom": [[4.77, 4.213, 14.007], [1.604, 3.578, 8.81], [9.22, 1.31, 10.028], [10.343, 5.117, 10.167], [8.463, 3.466, 15.02], [7.876, 9.648, 9.944], [3.382, 0.701, 15.626], [4.126, 6.709, 10.866], [4.758, 10.422, 11.112], [5.848, 6.997, 9.173], [1.526, 3.075, 7.277], [8.261, 9.441, 5.546], [9.945, 3.564, 15.692], [1.726, 1.472, 7.212], [7.342, 7.147, 15.286], [7.612, 9.812, 11.568], [8.939, 3.014, 6.192], [4.393, 4.19, 7.219], [9.164, 0.213, 7.669], [5.529, 4.785, 6.161], [2.924, 1.258, 9.878], [5.599, 0.946, 6.374], [9.341, 0.075, 6.051], [6.819, 8.682, 12.346], [7.541, 5.536, 7.73], [2.897, 3.779, 6.613], [0.854, 0.439, 11.422], [0.413, 10.182, 5.789], [8.28, 0.438, 8.989], [0.621, 7.576, 9.677], [4.138, 5.215, 8.452], [7.196, 8.347, 6.178], [9.935, 7.191, 11.966], [5.355, 0.433, 13.84], [0.986, 2.852, 11.083], [9.752, 0.971, 11.561], [1.914, 8.342, 9.119], [3.629, 3.314, 14.723], [1.435, 9.415, 8.029], [3.192, 10.084, 6.141], [8.231, 4.339, 5.489], [9.443, 1.962, 12.748], [5.116, 2.912, 7.915], [6.744, 0.899, 8.704], [8.475, 6.809, 9.826], [7.1, 5.345, 6.171], [7.702, 2.66, 7.216], [7.386, 6.855, 8.674], [2.684, 9.214, 10.259], [7.171, 6.848, 5.49], [1.162, 4.213, 10.235], [4.304, 6.584, 9.27], [1.993, 1.594, 11.17], [5.818, 3.217, 13.248], [3.8, 10.36, 9.847], [9.951, 6.68, 10.475], [4.994, 0.542, 15.389], [1.708, 10.411, 6.773], [7.702, 8.119, 7.708], [9.097, 1.572, 5.4], [0.038, 2.542, 18.542], [1.379, 2.126, 19.57], [4.488, 10.1, 8.37], [6.295, 1.896, 7.513], [9.233, 9.94, 12.053], [2.298, 5.029, 11.013], [5.653, 8.899, 6.196], [4.717, 10.113, 6.761], [10.487, 3.394, 6.703], [2.192, 7.272, 12.562], [3.08, 6.1, 11.964], [3.117, 7.434, 8.524], [4.725, 5.95, 23.6], [0.976, 6.131, 19.96], [5.58, 2.466, 17.926], [6.164, 9.453, 22.073], [10.476, 9.396, 18.257], [9.859, 5.141, 16.277], [6.804, 4.245, 17.714], [8.157, 0.789, 19.584], [5.437, 9.646, 18.27], [5.359, 9.615, 16.204], [6.575, 2.536, 19.859], [8.226, 10.372, 15.004], [2.283, 5.952, 23.548], [0.914, 2.452, 22.068], [9.976, 9.452, 23.599], [5.049, 0.703, 21.782], [3.594, 5.999, 19.552], [2.241, 1.925, 14.336], [9.11, 8.291, 17.286], [10.298, 7.702, 21.785], [5.261, 7.432, 15.37], [5.05, 7.701, 21.786], [6.478, 5.93, 19.951], [10.299, 4.203, 21.784], [8.783, 8.584, 15.298], [2.283, 2.452, 23.541], [5.538, 5.253, 15.1], [8.83, 4.2, 23.176], [6.167, 2.452, 22.078], [7.725, 4.301, 19.52], [9.976, 5.951, 23.599], [2.436, 7.533, 19.523], [4.045, 8.417, 14.225], [5.049, 4.201, 21.785], [2.325, 0.7, 21.586], [6.31, 7.767, 18.017], [0.915, 5.953, 22.073], [2.284, 9.456, 23.546], [3.577, 4.2, 23.174], [7.534, 2.455, 23.555], [7.577, 4.197, 21.592], [4.304, 0.966, 18.546], [0.068, 5.906, 18.02], [7.686, 7.725, 19.446], [7.577, 0.707, 21.592], [0.815, 4.106, 18.405], [7.576, 7.702, 21.592], [4.724, 9.451, 23.597], [3.577, 0.7, 23.171], [6.908, 0.636, 18.102], [6.164, 5.951, 22.075], [4.022, 7.072, 16.798], [3.578, 7.7, 23.175], [7.534, 9.455, 23.546], [1.673, 10.303, 17.52], [2.327, 4.203, 21.587], [6.465, 9.429, 20.007], [8.829, 7.701, 23.175], [9.978, 2.45, 23.596], [10.298, 0.701, 21.781], [1.189, 7.61, 17.84], [8.955, 9.332, 19.68], [4.725, 2.449, 23.6], [3.707, 9.116, 19.214], [1.188, 9.384, 19.95], [2.518, 0.398, 19.253], [7.534, 5.953, 23.548], [1.571, 0.007, 13.997], [8.861, 6.003, 19.032], [2.327, 7.701, 21.591], [0.914, 9.452, 22.072], [8.83, 0.701, 23.176], [2.268, 9.238, 15.44], [0.721, 3.131, 14.81], [3.99, 5.3, 13.05], [5.21, 1.574, 12.187], [5.765, 1.819, 16.035], [7.696, 1.678, 13.912], [0.209, 8.424, 14.786], [2.555, 4.229, 19.514], [5.016, 9.254, 12.682], [5.049, 5.734, 18.124], [0.678, 8.75, 12.624], [7.511, 5.11, 15.582], [4.131, 3.741, 18.289], [7.106, 0.838, 11.943], [9.962, 0.833, 18.599], [9.188, 2.856, 19.518], [10.023, 2.569, 16.984], [3.002, 1.86, 12.423]]}, "structure_after_r2SCAN": {"cell_angstrom": [10.5, 10.5, 29.0], "elements": "Si O O O O O O O O O Si O Si O O Si Si Si O O O O Si O O O O O Si O O Si O O O Si Si O O O O O O O O Si O Si O O Si Si Si O Si Si Si Si O O Si O O Si O O O Si O O Si O O O Hf Hf Hf O O Hf Hf O O O O Hf O O O Hf O O Hf O O O Hf O O Hf Hf Hf O Hf O O O O Hf O Hf O O O Hf Hf O O O O Hf O Hf O Hf O O O O Hf O O O O O O O Hf O O O O Hf Hf Lu O O Mg O Lu O Mg Mg Lu Lu Mg O O O O O O", "tags": "101111111000101100001001001001001111110001001000101111111000110011000111211211111111222211121212121221211221222221112122212122121222112111211222111111111111111111", "positions_angstrom": [[4.672, 3.842, 13.992], [1.604, 3.578, 8.81], [9.271, 1.31, 9.97], [10.381, 5.094, 10.241], [8.636, 2.926, 14.709], [7.96, 9.562, 9.79], [3.77, 0.088, 15.421], [4.309, 6.666, 10.994], [4.911, 10.165, 11.026], [5.848, 6.997, 9.173], [1.526, 3.075, 7.277], [8.261, 9.441, 5.546], [10.083, 2.942, 15.442], [1.726, 1.472, 7.212], [7.542, 6.352, 14.693], [7.812, 9.571, 11.411], [8.939, 3.014, 6.192], [4.393, 4.19, 7.219], [9.164, 0.213, 7.669], [5.529, 4.785, 6.161], [3.094, 1.258, 9.868], [5.599, 0.946, 6.374], [9.341, 0.075, 6.051], [7.114, 8.34, 12.088], [7.541, 5.536, 7.73], [2.897, 3.779, 6.613], [0.99, 0.48, 11.278], [0.413, 10.182, 5.789], [8.28, 0.438, 8.989], [0.615, 7.667, 9.94], [4.138, 5.215, 8.452], [7.196, 8.347, 6.178], [9.915, 7.042, 12.152], [5.597, -0.147, 13.562], [1.264, 2.946, 11.203], [9.872, 0.846, 11.43], [1.88, 8.363, 9.167], [3.641, 2.898, 14.752], [1.435, 9.415, 8.029], [3.192, 10.084, 6.141], [8.231, 4.339, 5.489], [9.576, 1.696, 12.702], [5.116, 2.912, 7.915], [6.744, 0.899, 8.704], [8.494, 6.777, 9.836], [7.1, 5.345, 6.171], [7.702, 2.66, 7.216], [7.386, 6.855, 8.674], [2.663, 9.229, 10.304], [7.171, 6.848, 5.49], [1.246, 4.24, 10.238], [4.319, 6.539, 9.345], [2.168, 1.611, 11.154], [5.848, 3.0, 13.259], [3.867, 10.305, 9.855], [9.905, 6.622, 10.607], [5.342, -0.102, 15.124], [1.708, 10.411, 6.773], [7.702, 8.119, 7.708], [9.097, 1.572, 5.4], [0.357, 1.748, 18.179], [1.696, 1.273, 19.225], [4.488, 10.1, 8.37], [6.295, 1.896, 7.513], [9.462, 9.747, 11.778], [2.392, 5.2, 10.823], [5.653, 8.899, 6.196], [4.717, 10.113, 6.761], [10.487, 3.394, 6.703], [2.344, 7.126, 12.696], [3.204, 5.972, 12.012], [3.068, 7.38, 8.681], [5.243, 5.075, 23.036], [1.588, 5.258, 19.344], [5.965, 1.629, 17.6], [6.682, 8.578, 21.509], [10.9, 8.535, 17.578], [10.473, 4.534, 15.698], [7.152, 3.406, 17.251], [8.654, -0.075, 19.038], [5.697, 8.753, 17.945], [5.798, 9.008, 15.875], [7.024, 1.714, 19.367], [8.56, 9.525, 14.663], [2.802, 5.077, 22.985], [1.432, 1.577, 21.504], [10.494, 8.577, 23.036], [5.567, -0.172, 21.218], [4.102, 5.222, 19.141], [2.552, 1.271, 14.288], [9.37, 7.364, 16.794], [10.816, 6.827, 21.221], [5.711, 6.942, 15.347], [5.568, 6.826, 21.222], [6.968, 5.067, 19.363], [10.818, 3.328, 21.22], [9.12, 7.722, 14.741], [2.802, 1.578, 22.977], [5.404, 4.817, 15.208], [9.348, 3.326, 22.613], [6.685, 1.577, 21.514], [8.23, 3.428, 18.953], [10.494, 5.076, 23.036], [3.017, 6.788, 18.785], [4.567, 7.688, 14.001], [5.568, 3.326, 21.222], [2.843, -0.175, 21.022], [6.758, 6.909, 17.356], [1.433, 5.078, 21.51], [2.802, 8.581, 22.982], [4.096, 3.325, 22.61], [8.053, 1.58, 22.992], [8.096, 3.322, 21.029], [4.66, 0.117, 18.055], [0.566, 5.047, 17.527], [8.206, 6.883, 18.76], [8.095, -0.168, 21.029], [1.289, 3.168, 17.869], [8.094, 6.827, 21.028], [5.243, 8.576, 23.033], [4.096, -0.175, 22.607], [7.24, -0.239, 17.732], [6.682, 5.076, 21.512], [4.296, 6.967, 17.004], [4.097, 6.825, 22.611], [8.052, 8.58, 22.982], [2.19, 9.399, 17.018], [2.846, 3.328, 21.023], [6.939, 8.423, 19.451], [9.347, 6.826, 22.612], [10.496, 1.576, 23.033], [10.816, -0.174, 21.218], [1.551, 6.775, 17.245], [9.439, 8.515, 19.065], [5.243, 1.574, 23.036], [4.142, 8.468, 19.199], [1.573, 8.508, 19.338], [2.87, -0.405, 18.818], [8.053, 5.078, 22.984], [2.09, -0.607, 13.607], [9.373, 5.105, 18.546], [2.845, 6.826, 21.027], [1.432, 8.577, 21.508], [9.348, -0.174, 22.612], [2.669, 8.423, 15.015], [0.84, 2.061, 14.811], [3.918, 4.92, 13.008], [5.411, 1.262, 12.164], [6.249, 1.144, 15.645], [7.962, 0.969, 13.919], [0.574, 8.024, 14.713], [2.972, 3.521, 19.049], [5.259, 8.684, 12.387], [5.496, 4.883, 17.719], [0.924, 8.675, 12.297], [7.364, 4.339, 14.872], [4.534, 2.919, 17.951], [7.308, 0.566, 11.869], [10.449, 0.026, 17.881], [9.64, 1.874, 19.346], [9.708, 2.194, 16.907], [3.224, 1.633, 12.388]]}, "run_times": ["melt and quench of 2 cells with the learned potential PET-MAD, 64 runs (162 atoms): 2,270 to 4,951 s each on 4 vCPUs (AMD EPYC, Intel Xeon).", "r²SCAN relaxation, 128 runs (162 atoms): 87 to 965 s each on 16 vCPUs (AMD EPYC, Intel Xeon).", "HSE06 single point, 4 runs (162 atoms): 624 to 1,263 s each on 16 vCPUs (AMD EPYC, Intel Xeon)."]}